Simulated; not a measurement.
{"formula": "CdS", "space_group": "F-43m", "property": "a dopant's or impurity's charge states, levels and formation energy", "of": {"defect": "P on S's site"}, "series": ["Guests on S's site in CdS (F-43m)", "P on S's site in different crystals"], "results": {"r²SCAN": {"method": {"name": "r²SCAN supercell at one k-point, searched from several starting structures in PBEsol, corrected for its size, and set against HSE06's band edges, with the energies of the states that are stable or nearly so from a larger supercell of 128 atoms", "program": "VASP 6.6.1 for the supercells and the alignment of the band edges, and our DFT code for the host's permittivities, gap in HSE06 and competing phases, with our own scripts for the search, the relaxations and the size correction", "known_error": "As it's run here, 23 levels of single acceptors were 0.20 eV from measured ones on average, or 48% of their mean depth, and mostly too deep. It gave no value for 1 more, which may be the harder ones. The tests of the method as it's run here weren't blind: the calculation, and our rules for which values count, were refined after results on those cases had been seen, though nothing was fitted to them. With earlier builds and no larger supercell, a blind test missed our pass mark on 15 acceptors, whose depths were 0.20 eV from measured ones on average (75% of the mean depth), and mostly too large. Localised holes have come out as much as 0.8 eV too deep, which for Zn in Ga₂O₃ was 108% of the measured depth. Formation energies were checked only for 8 interstitial 3d metals in Si, and were 0.43 eV (16%) from measured ones on average, and mostly too low.", "formation_energies": "They are VASP's, all raised by 0.04 eV, which is our DFT code's difference from it on single points at a charge of −1, each with its own elements. That is because VASP's PAW files here are lighter."}, "values": {"host_band_gap_in_HSE06_eV": 2.11, "stable_charges": [2, 1, 0, -1], "transition_levels": [{"charges": "+2/+1", "above_valence_band_eV": 0.35, "below_conduction_band_eV": 1.76}, {"charges": "+1/0", "above_valence_band_eV": null, "below_conduction_band_eV": null}, {"charges": "0/-1", "rests_on": "the carrier's orbital in the distorted cell without it, which avoids self-interaction", "above_valence_band_eV": 0.97, "below_conduction_band_eV": 1.14, "kind": "hole localised at the defect"}], "formation_energy_with_fermi_level_at_valence_band_top_eV": {"+3": 0.78, "+2": 0.59, "+1": 0.94, "0": 1.3, "-1": 2.27}, "formation_energy_with_fermi_level_in_mid_gap_eV": 1.22, "growth_for_these_energies": {"favours_the_defect": "most", "chemical_potentials_from_elements_at_0_K_eV": {"P": -0.27, "S": -1.54}, "in_equilibrium_with": ["solid Cd₃P₂ from the Materials Project", "solid CdP₂ from the Materials Project"]}, "unpaired_electrons": {"+2": 1, "+1": 0, "0": 1, "-1": 0}}, "bader_charges": {"method": "Bader's partition of r²SCAN's density in our DFT code, on VASP's structures and spins, in units of e. They are usually much smaller than formal charges.", "by_the_cell's_charge": {"+2": {"guest": -0.07, "atom_that_it_replaces": -0.94, "nearest_neighbours": [{"element": "Cd", "count": 1, "mean_charge": 0.88, "in_the_perfect_crystal": 0.94}, {"element": "S", "count": 1, "mean_charge": -0.8, "in_the_perfect_crystal": -0.94}]}, "+1": {"guest": -0.36, "atom_that_it_replaces": -0.94, "nearest_neighbours": [{"element": "Cd", "count": 2, "mean_charge": 0.86, "in_the_perfect_crystal": 0.94}, {"element": "S", "count": 1, "mean_charge": -0.78, "in_the_perfect_crystal": -0.94}]}, "−1": {"guest": -0.87, "atom_that_it_replaces": -0.94, "nearest_neighbours": [{"element": "Cd", "count": 4, "mean_charge": 0.81, "in_the_perfect_crystal": 0.94}]}}}, "second_code": {"method": "Our DFT code repeated the stable states in r²SCAN as single points on VASP's structures and spins, with its own PAW files and its own energies of the elements. It then searched each for a lower electronic state, with the spin free and the atoms held. The structures, the band edges, any change in a larger supercell and any hydrogen-like estimate are taken from the first calculation, so those aren't checked. For a localised carrier only the closed shell at its structure was repeated, since its energy is taken from that.", "levels_above_valence_band": {"(+2/+1)": {"VASP_eV": 0.35, "dft_eV": 0.38, "difference_as_percent_of_the_gap": 1.1}, "(0/−1)": {"VASP_eV": 0.97, "dft_eV": 0.97, "difference_as_percent_of_the_gap": -0.1}}, "formation_energy_from_the_elements_in_mid_gap": {"VASP_eV": 2.46, "dft_eV": 2.5, "difference_as_percent": 1.6}, "search_by_charge": {"+2": "It found no state more than 0.05 eV lower.", "+1": "It found no state more than 0.05 eV lower.", "−1": "It found no state more than 0.05 eV lower."}}, "g0w0": {"method": "Our DFT code ran G₀W₀ from r²SCAN, without spin–orbit coupling, on the host's own cell, with a k-mesh of 4×4×4, and on the defect's closed shells, with the supercell's 54 sites and one k-point. A closed shell's quasiparticle gives the level with the atoms held, and our own code corrects that for the cell's size, taking its charge as a point. VASP's energy of the relaxation that follows is added where an electron leaves, and subtracted where one arrives. A level that takes several electrons at once is the mean of its steps. These levels weren't converged in the cell's size or checked against measurements, and a d or f level can depend strongly on the functional from which G₀W₀ starts.", "host's_gap_eV": 2.37, "levels": {"(+2/+1)": {"r²SCAN's_level_as_percent_of_HSE06's_gap": 17, "G₀W₀'s_level_above_its_valence_band_eV": 0.29, "as_percent_of_its_gap": 12, "steps": [{"from_charge": 1, "to_charge": 2, "G₀W₀'s_level_with_the_atoms_held_eV": -0.16, "r²SCAN's_relaxation_energy_eV": 0.23, "change_in_a_larger_supercell_eV": 0.22}]}}}}, "HSE06": {"method": {"name": "HSE06 supercell at one k-point, with the atoms relaxed from where r²SCAN left them after a search in PBEsol, and corrected for its size, with r²SCAN's changes of energy in a larger supercell of 128 atoms", "program": "Our DFT code, after the semilocal runs in VASP 6.6.1, with our own scripts for the search, the relaxations and the size correction", "known_error": "As it's run here, 22 levels of single acceptors were 0.12 eV from measured ones on average, or 29% of their mean depth. It gave no value for 2 more, which may be the harder ones. The tests of the method as it's run here weren't blind: the calculation, and our rules for which values count, were refined after results on those cases had been seen, though nothing was fitted to them. It usually binds a localised hole less deeply than the study in r²SCAN does."}, "values": {"host_band_gap_eV": 2.11, "stable_charges": [2, 1, 0, -1], "transition_levels": [{"charges": "+2/+1", "above_valence_band_eV": 0.43, "below_conduction_band_eV": 1.68}, {"charges": "+1/0", "above_valence_band_eV": 0.61, "below_conduction_band_eV": 1.5}, {"charges": "0/-1", "above_valence_band_eV": 0.83, "below_conduction_band_eV": 1.28}], "capture_of_a_carrier": {"charge_before": 0, "captures": "electron", "zero_phonon_line_eV": 1.28, "relaxation_energy_eV": 0.44, "mean_phonon_energy_meV": 25, "huang_rhys_factor": 17.5, "classical_barrier_to_nonradiative_capture_eV": 0.41, "emission_peak_if_radiative_eV": 0.84, "emission_width_at_300_K_eV": 0.37}}}, "DD-RSH-CAM": {"method": {"name": "DD-RSH-CAM supercell at one k-point, with the atoms relaxed from where r²SCAN left them after a search in PBEsol, and corrected for its size, with r²SCAN's changes of energy in a larger supercell of 128 atoms", "program": "Our DFT code, after the semilocal runs in VASP 6.6.1, with our own scripts for the search, the relaxations and the size correction", "known_error": "As it's run here, 20 levels of single acceptors were 0.53 eV from measured ones on average, or 122% of their mean depth, and mostly too deep. We count that as a miss. It gave no value for 4 more, which may be the harder ones. The tests of the method as it's run here weren't blind: the calculation, and our rules for which values count, were refined after results on those cases had been seen, though nothing was fitted to them. Localised holes have come out over 1 eV too deep, which for Li in MgO is over 150% of the measured depth."}, "values": {"host_band_gap_eV": 2.68, "stable_charges": [3, 2, 1, 0, -1], "transition_levels": [{"charges": "+3/+2", "above_valence_band_eV": 0.16, "below_conduction_band_eV": 2.52}, {"charges": "+2/+1", "above_valence_band_eV": 0.76, "below_conduction_band_eV": 1.92}, {"charges": "+1/0", "above_valence_band_eV": 0.99, "below_conduction_band_eV": 1.69}, {"charges": "0/-1", "above_valence_band_eV": 1.22, "below_conduction_band_eV": 1.46}], "capture_of_a_carrier": {"charge_before": 0, "captures": "electron", "zero_phonon_line_eV": 1.46, "relaxation_energy_eV": 0.5, "mean_phonon_energy_meV": 24, "huang_rhys_factor": 20.6, "classical_barrier_to_nonradiative_capture_eV": 0.46, "emission_peak_if_radiative_eV": 0.96, "emission_width_at_300_K_eV": 0.39}}}}, "formation_energy_from_the_elements_in_mid_gap": {"about": "The guest comes from its element at 0 K, and any atom that it replaces returns to its own, so no compound limits their chemical potentials. The Fermi level is in the middle of HSE06's gap, and each method has its own lowest charge there. The elements have r²SCAN's structures and magnetic orders in each method, but for weak moments and moves worth under 0.05 eV, and any change that r²SCAN found in a larger supercell is added in each. Unless it's noted otherwise, the r²SCAN and rev-vdW-DF2 values are VASP's, shifted by our DFT code's difference from it on single points in r²SCAN. The HSE06 value comes from the same code and supercells as its levels, with no dispersion forces. The rev-vdW-DF2 value comes from single points in VASP on r²SCAN's structures and spins, at each charge within 0.5 eV of the lowest in r²SCAN. HSE06's and rev-vdW-DF2's formation energies haven't been checked against measurements.", "r²SCAN": {"program": "VASP, shifted towards our DFT code", "charge": -1, "energy_eV": 2.5}, "HSE06": {"program": "our DFT code", "charge": -1, "energy_eV": 2.53, "by_charge_with_fermi_level_at_valence_band_top_eV": {"+2": 1.72, "+1": 2.15, "0": 2.75, "−1": 3.58}}, "rev-vdW-DF2": {"program": "VASP, shifted towards our DFT code", "charge": -1, "energy_eV": 2.34}, "agreement": {"on_the_sign": "they agree", "spread_eV": 0.19, "spread_as_percent_of_the_mean_size": 8}}, "explaining_quantities": {"about": "These are for the first supercell, and the charges that came out stable, except those whose energy is only an estimate. Each functional relaxes from the last one's structure, and stops once it's predicted to gain under 8 meV more (16 in r²SCAN, after its first step), so distances may be a few hundredths of an Å off its own minimum, or still the last one's. One k-point can split bonds that should be equal, by as much as 6% for a soft centre in a narrow gap, and so a splitting of that size doesn't show a real distortion. A guest's move off its site may be false too. Orbitals are Kohn–Sham ones at the supercell's one k-point, which misses the band edges, and count from that functional's own valence-band top with no correction for the cell's charge, so they aren't transition levels. The nearest atoms needn't all be bonded.", "host_band_edges_on_r²SCAN's_structure_with_the_mean_potentials_aligned": {"r²SCAN": {"valence_band_top_eV": 0.0, "conduction_band_bottom_eV": 1.53}, "HSE06": {"valence_band_top_eV": -0.39, "conduction_band_bottom_eV": 1.72}}, "host_static_permittivity_in_r²SCAN_principal_values": [9.1, 9.1, 9.1], "r²SCAN": {"moments_and_shares": "within VASP's atomic spheres", "nearest_atoms_of_the_replaced_atom_Å": {"Cd": [2.54, 2.54, 2.55, 2.55]}, "by_charge": {"+2": {"nearest_atoms_Å": {"S": [2.11], "Cd": [2.57, 2.62, 2.7]}, "guest_off_its_site_Å": 1.1, "largest_move_of_a_host_atom_Å": 1.06, "the_cell's_moment_μB": 1, "moment_on_the_guest_μB": 0.26, "highest_filled_orbital": {"eV": 0.07, "percent_on_the_guest": 27}, "lowest_empty_orbital": {"eV": 0.69, "percent_on_the_guest": 38}}, "+1": {"nearest_atoms_Å": {"S": [2.21], "Cd": [2.54, 2.55, 2.74, 2.75]}, "guest_off_its_site_Å": 0.71, "largest_move_of_a_host_atom_Å": 1.35, "the_cell's_moment_μB": 0, "highest_filled_orbital": {"eV": 0.13, "percent_on_the_guest": 24}, "lowest_empty_orbital": {"eV": 2.15, "percent_on_the_guest": 11}}, "0": {"nearest_atoms_Å": {"Cd": [2.49, 2.49, 2.57, 2.58]}, "guest_off_its_site_Å": 0.05, "largest_move_of_a_host_atom_Å": 0.11, "percent_of_the_trapped_carrier_on_the_guest": 36}, "-1": {"no_atom_moved_in_this_functional": true, "nearest_atoms_Å": {"Cd": [2.46, 2.46, 2.46, 2.46]}, "guest_off_its_site_Å": 0.01, "largest_move_of_a_host_atom_Å": 0.09, "the_cell's_moment_μB": 0, "highest_filled_orbital": {"eV": 0.46, "percent_on_the_guest": 27}, "lowest_empty_orbital": {"eV": 2.51, "percent_on_the_guest": 2}}}}, "HSE06": {"moments_and_shares": "Hirshfeld's and Voronoi's, in our DFT code", "nearest_atoms_of_the_replaced_atom_Å": {"Cd": [2.54, 2.54, 2.55, 2.55]}, "by_charge": {"+2": {"nearest_atoms_Å": {"S": [2.11], "Cd": [2.58, 2.63, 2.75]}, "guest_off_its_site_Å": 1.11, "largest_move_of_a_host_atom_Å": 1.08, "the_cell's_moment_μB": 1, "highest_filled_orbital": {"eV": 0.15, "percent_on_the_guest": 34}, "lowest_empty_orbital": {"eV": 1.39, "percent_on_the_guest": 45}}, "+1": {"nearest_atoms_Å": {"S": [2.21], "Cd": [2.54, 2.55, 2.75, 2.76]}, "guest_off_its_site_Å": 0.7, "largest_move_of_a_host_atom_Å": 1.37, "the_cell's_moment_μB": 0, "highest_filled_orbital": {"eV": 0.17, "percent_on_the_guest": 31}, "lowest_empty_orbital": {"eV": 2.79, "percent_on_the_guest": 10}}, "0": {"nearest_atoms_Å": {"Cd": [2.51, 2.51, 2.61, 2.62]}, "guest_off_its_site_Å": 0.06, "largest_move_of_a_host_atom_Å": 0.12, "the_cell's_moment_μB": 1, "moment_on_the_guest_μB": 0.52, "highest_filled_orbital": {"eV": 0.07, "percent_on_the_guest": 34}, "lowest_empty_orbital": {"eV": 1.16, "percent_on_the_guest": 46}}, "-1": {"no_atom_moved_in_this_functional": true, "nearest_atoms_Å": {"Cd": [2.46, 2.46, 2.46, 2.46]}, "guest_off_its_site_Å": 0.01, "largest_move_of_a_host_atom_Å": 0.09, "the_cell's_moment_μB": 0, "highest_filled_orbital": {"eV": 0.48, "percent_on_the_guest": 35}, "lowest_empty_orbital": {"eV": 3.12, "percent_on_the_guest": 1}}}}, "DD-RSH-CAM": {"moments_and_shares": "Hirshfeld's and Voronoi's, in our DFT code", "nearest_atoms_of_the_replaced_atom_Å": {"Cd": [2.54, 2.54, 2.55, 2.55]}, "by_charge": {"+3": {"nearest_atoms_Å": {"S": [2.02], "Cd": [2.87, 2.93, 2.94]}, "guest_off_its_site_Å": 1.3, "largest_move_of_a_host_atom_Å": 0.96, "the_cell's_moment_μB": 2, "moment_on_the_guest_μB": 1.11, "highest_filled_orbital": {"eV": -0.2, "percent_on_the_guest": 3}, "lowest_empty_orbital": {"eV": 1.91, "percent_on_the_guest": 48}}, "+2": {"nearest_atoms_Å": {"S": [2.1], "Cd": [2.6, 2.65, 2.77]}, "guest_off_its_site_Å": 1.12, "largest_move_of_a_host_atom_Å": 1.07, "the_cell's_moment_μB": 1, "moment_on_the_guest_μB": 0.53, "highest_filled_orbital": {"eV": 0.25, "percent_on_the_guest": 37}, "lowest_empty_orbital": {"eV": 2.04, "percent_on_the_guest": 46}}, "+1": {"nearest_atoms_Å": {"S": [2.2], "Cd": [2.56, 2.56, 2.76]}, "guest_off_its_site_Å": 0.7, "largest_move_of_a_host_atom_Å": 1.37, "the_cell's_moment_μB": 0, "highest_filled_orbital": {"eV": 0.26, "percent_on_the_guest": 34}, "lowest_empty_orbital": {"eV": 3.41, "percent_on_the_guest": 9}}, "0": {"nearest_atoms_Å": {"Cd": [2.52, 2.52, 2.63, 2.64]}, "guest_off_its_site_Å": 0.07, "largest_move_of_a_host_atom_Å": 0.13, "the_cell's_moment_μB": 1, "moment_on_the_guest_μB": 0.56, "highest_filled_orbital": {"eV": 0.16, "percent_on_the_guest": 38}, "lowest_empty_orbital": {"eV": 1.85, "percent_on_the_guest": 49}}, "-1": {"nearest_atoms_Å": {"Cd": [2.47, 2.47, 2.48, 2.48]}, "guest_off_its_site_Å": 0.01, "largest_move_of_a_host_atom_Å": 0.07, "the_cell's_moment_μB": 0, "highest_filled_orbital": {"eV": 0.58, "percent_on_the_guest": 39}, "lowest_empty_orbital": {"eV": 3.73, "percent_on_the_guest": 1}}}}}, "structure": {"host": {"relaxed_in": "r²SCAN", "relaxed_by": "our DFT code", "cell": {"a": 5.878}, "sites": [["Cd", "4a", 0, 0, 0], ["S", "4c", 0.25, 0.25, 0.25]], "starting_structure": "a measured one from the Crystallography Open Database"}, "defect_in_r²SCAN": {"supercell_vectors_Å": [[-8.816, 0.0, 8.816], [0.0, 8.816, 8.816], [-8.816, 8.816, 0.0]], "the_16_nearest_atoms_from_the_guest_by_charge_Å": {"+2": [["S", -1.5, 1.49, 0.08], ["Cd", -0.91, -2.13, -1.12], ["Cd", 2.2, 0.93, -1.08], ["Cd", -0.66, 0.73, 2.52], ["S", 0.76, 2.22, -2.74], ["S", -2.25, -0.76, -2.78], ["Cd", -3.67, 0.57, -1.19], ["Cd", -0.55, 3.69, -1.17], ["Cd", 2.37, -2.36, 2.11], ["S", -2.28, -0.82, 3.48], ["Cd", -0.75, 0.76, -4.17], ["S", 0.86, 2.34, 3.51], ["S", -2.25, -3.65, 0.37], ["S", 3.69, 2.29, 0.39], ["S", 0.72, -3.57, -2.45], ["S", 3.59, -0.7, -2.44]], "+1": [["S", -1.55, 1.57, 0.2], ["Cd", -1.1, -1.93, -1.22], ["Cd", 1.94, 1.11, -1.22], ["Cd", 1.46, -1.43, 1.82], ["Cd", -0.75, 0.79, 2.53], ["S", -2.51, -0.51, -2.81], ["S", 0.53, 2.53, -2.81], ["Cd", -3.78, 0.81, -1.09], ["Cd", -0.78, 3.81, -1.09], ["S", -2.5, -3.37, 0.33], ["S", 3.38, 2.51, 0.32], ["S", 3.03, -3.0, 0.35], ["S", 0.45, -3.37, -2.62], ["S", 3.4, -0.42, -2.62], ["S", -2.53, -0.59, 3.53], ["S", 0.62, 2.56, 3.54]], "0": [["Cd", -1.44, -1.41, -1.45], ["Cd", 1.44, -1.41, 1.46], ["Cd", 1.41, 1.61, -1.43], ["Cd", -1.42, 1.61, 1.43], ["S", 2.89, 0.08, -2.89], ["S", -2.89, 0.07, 2.9], ["S", 2.95, -2.91, 0.01], ["S", -2.95, -2.91, -0.01], ["S", -0.01, -2.92, -2.95], ["S", 0.01, -2.92, 2.96], ["S", -2.95, 0.02, -2.95], ["S", 2.95, 0.02, 2.95], ["S", -2.95, 3.0, -0.02], ["S", 2.95, 3.0, 0.02], ["S", 0.03, 3.01, 2.96], ["S", -0.02, 3.01, -2.96]], "-1": [["Cd", 1.41, -1.43, 1.42], ["Cd", 1.42, 1.41, -1.43], ["Cd", -1.42, -1.43, -1.42], ["Cd", -1.43, 1.41, 1.42], ["S", 2.94, 2.94, -0.01], ["S", 2.94, -0.03, 2.94], ["S", 0.01, 2.94, -2.95], ["S", -2.95, 2.93, 0.01], ["S", -0.01, 2.94, 2.95], ["S", -2.95, -0.03, -2.94], ["S", 2.95, -0.01, -2.95], ["S", 2.95, -2.96, 0.01], ["S", -2.95, -0.01, 2.95], ["S", -0.01, -2.96, -2.95], ["S", 0.0, -2.96, 2.95], ["S", -2.95, -2.96, -0.01]]}}}, "notes": {"on all the methods": ["Charges from +3 to −1 were calculated, in a supercell of 54 atoms whose images lie 12.5 Å apart. There, at one mean-value k-point, away from Γ, VASP relaxed 71 defect structures with PBEsol, and then, with r²SCAN, the best at each charge that the defect held. A relaxation stops, often at its first step in the second functional, once it is predicted to gain under 4 meV more in the first or 8 meV in the second (16 after its first step), and that gain is counted. One that runs out of steps may have up to 50 meV left. The size correction (after Kumagai and Oba) uses a static permittivity of 9.1. Of the structures in PBEsol, 44 began from random distortions, at charges of +3, +2, +1, 0 and −1, and 22 of these came to no usable end. Where PBEsol left other forms near the best there, the lowest few were relaxed in r²SCAN too. Last, nine in PBEsol began from the best structure of a nearby charge. That stage found no clearly lower state that is counted. Since the first supercell's size can decide between close structures, one more of them, at a charge of +2, was relaxed in r²SCAN in a larger one too. No clearly lower state came of that.", "Only the nearest neighbours are listed, so longer bonds may be left out.", "Every value leaves out spin–orbit coupling, which in r²SCAN narrows the host's gap by 0.02 eV (1%).", "The host was relaxed with its symmetry kept. On a coarser k-mesh that both codes took, VASP's gap with the supercell's PAW files differs from our DFT code's in HSE06 by −0.006 eV (−0.3%), and in DD-RSH-CAM by +0.008 eV (+0.3%).", "DD-RSH-CAM's share of exact exchange comes from the electronic permittivity in r²SCAN, and wasn't made self-consistent. Fitted to the screening in the random-phase approximation on r²SCAN's bands, its inverse range is 1.23 Å⁻¹.", "The search can still miss a lower structure. In 91 settled defects of a random sample, twelve further random starting structures at each charge that they held lowered the least energy at some Fermi level by over 0.1 eV in 11, in r²SCAN's first supercell. The median of those falls was 0.4 eV (17% of the gap), and the largest 1.9 eV. Counting unstable charges too, 27 of 424 states fell by over 0.1 eV. This record's values include no such further random structures.", "To scale any error here, 0.1 eV is 4.7% of this crystal's gap in HSE06. The tests and other runs of ours that the methods' notes cite mostly used earlier builds of the programs."], "on r²SCAN": ["Aligned by the mean electrostatic potential, HSE06's valence-band top lies 0.39 eV below r²SCAN's, and its conduction-band bottom 0.19 eV above r²SCAN's, whose gap is 1.53 eV with the supercell's settings. Unless it is said below, a deep level stays put while those edges move, so its depth changes by that edge's shift.", "With r²SCAN, VASP also relaxed the states that are stable or nearly so in a larger supercell, of 128 atoms whose images lie 16.6 Å apart, and corrected them likewise. That changed their energies by −0.08 eV at +3, −0.06 eV at +2, +0.16 eV at +1, +0.06 eV at 0, +0.07 eV at 0 with the hole trapped and −0.02 eV at −1. The results include those changes, while the structures and the relaxation that follows a capture are the first cell's. Any other charge takes the change of the nearest one that was repeated without a trapped carrier. Counting from the valence-band top, the first cell alone gave (+2/+1) at 0.13 eV; (+1/0) unsettled at 0.46 eV; (0/−1) at 1.07 eV. A still larger cell might move (+2/+1) by up to as much again, either way.", "The level (+1/0) isn't settled, since if the localised hole comes out too deep, it comes out too near the valence band. The crossing (+1/−1) doesn't depend on that, and lies 0.67 eV above the valence-band top. At the level (0/−1) the hole is localised on a single P (one with 4 Cd neighbours). Its energy is taken from the orbital that it empties, in the distorted cell with that orbital filled, since r²SCAN would spread it out, and moves with the valence-band top from r²SCAN to HSE06.", "At a charge of −1, it has 4 Cd at 2.46 Å, where S had 4 Cd at 2.55 Å. At a charge of +1, it has 1 S at 2.21 Å and 3 Cd at 2.54 to 2.74 Å, where S had 4 Cd at 2.55 Å (of which 1 Cd is now 2.75 Å away), and lies 0.7 Å off the site, and one S atom has moved 1.3 Å towards the defect's site. At a charge of +2, with one unpaired electron and 49% of the atoms' spin on one P, it has 1 S at 2.11 Å and 3 Cd at 2.57 to 2.70 Å, where S had 4 Cd at 2.55 Å (of which 1 Cd is now 3.95 Å away), and lies 1.1 Å off the site, and one S atom has moved 1.1 Å towards the defect's site. At a charge of 0 the defect has the localised hole. 36% of its orbital is on one P, with 20% in all on two S and 19% in all on two Cd nearby. The P's 4 bonds to Cd, of 2.46 Å, lengthen by between 0.03 and 0.12 Å.", "The following capture's numbers are only for information, and aren't settled, since the carrier is loosely trapped, and in an earlier test in GaN such a one's emission came out 0.8 eV too low, or 23% of its gap. At a charge of 0 the defect can capture an electron from the conduction-band bottom, which frees 1.13 eV. The atoms then move, by 2.7 amu^½ Å in mass-weighted distance, and give 0.32 eV to phonons, so the emission peaks at 0.81 eV. Of that relaxation, 0.12 eV is the correction for the cell's size, mostly for the ions' polarisation beyond it. The motion and its forces are only those within the cell. By the forces that set off that motion, the phonons' mean energy is 26 meV, and so the Huang–Rhys factor is 12. That makes the band 0.22 eV wide at half its height in the cold, and 0.32 eV at 300 K. The two states' parabolas cross 0.51 eV up, which is the classical barrier to capture without light. Any error in HSE06's gap passes into these energies.", "These numbers aren't settled, and are only for information. Counted from the valence-band top, the runs put the level (+1/0) at 0.37 eV.", "At a charge of +3, where it isn't stable, the last carriers may be the band's own, which only so small a cell holds near the defect. The size correction reaches 1.5 eV in the first supercell, so the energy at a charge of +3 is less sure. The level (+2/+1) lies inside r²SCAN's own valence band, and would leave the gap if it moved with that edge to HSE06's. In GaN, two holes that spread as far over their neighbours as this one still came out about 0.2 eV too deep, or 6% of its gap, in the larger supercell. The charge +1 is stable by only 0.01 eV, which is within this method's error, so it may not be stable at all.", "The chemical potentials rest on energies at 0 K in r²SCAN, by our DFT code, of the elements, the host and any competing phases, each relaxed within its symmetry and searched for lower magnetic states in small cells. Those phases were picked from lists of known and predicted crystals by earlier calculations and learned potentials' estimates, so one may have been missed. Unmeasured cells that seem to be only the host with a little of the guest weren't counted."], "on HSE06": ["Our DFT code then relaxed the perfect cell and seven of the defect's structures in HSE06, on the same lattice. The perfect cell's atoms hardly moved. The valence-band top is the perfect cell's highest level, moved by HSE06's step from its k-point to the true top, and the gap of 2.1 eV is HSE06's by our DFT code.", "At each structure's end our DFT code searched for a lower electronic state, with the net spin free. The atoms were held in that search, so it can miss a state that is lower only once they have moved. For the states that count it found none more than 0.03 eV lower.", "With r²SCAN, VASP also relaxed the states that are stable or nearly so in a larger supercell, of 128 atoms whose images lie 16.6 Å apart, and corrected them likewise. That changed their energies by −0.08 eV at +3, −0.06 eV at +2, +0.16 eV at +1, +0.07 eV at 0 and −0.02 eV at −1. HSE06 wasn't run in that cell, and its energies at those charges are given the same changes. A still larger cell might move a level by up to as much again, either way. Any other charge takes the change of the nearest one that was repeated without a trapped carrier. Where its own hole is spread and not trapped, that state takes the change of the one without it.", "As the Fermi level rises through the gap, the defect's charge goes from +2 to +1, then 0, then −1. (+2/+1) lies 0.43 eV above the valence-band top and 1.68 eV below the conduction-band bottom. (+1/0) lies 0.61 eV above the valence-band top and 1.50 eV below the conduction-band bottom. (0/−1) lies 0.83 eV above the valence-band top and 1.28 eV below the conduction-band bottom.", "Counting from the valence-band top, the study from r²SCAN's energies, in the same gap, has (+2/+1) at 0.35 eV; (+1/0) unsettled at 0.37 eV; (0/−1) at 0.97 eV. That study's energy at a charge of 0 isn't plain r²SCAN's, whose self-interaction tends to spread a carrier. The trapped hole's energy is taken from its orbital, as calculated in the same structure without that carrier.", "At a charge of −1, it has 4 Cd at 2.46 Å, where S had 4 Cd at 2.55 Å. At a charge of 0, with one unpaired electron and 51% of the atoms' spin on one P, it has 4 Cd at 2.51 to 2.62 Å, where S had 4 Cd at 2.55 Å. At a charge of +1, it has 1 S at 2.21 Å and 2 Cd at 2.55 Å, where S had 4 Cd at 2.55 Å (of which 2 Cd are now 2.76 Å away), and lies 0.7 Å off the site, and one S atom has moved 1.4 Å towards the defect's site. At a charge of +2, with one unpaired electron and 51% of the atoms' spin on one P, it has 1 S at 2.11 Å and 2 Cd at 2.58 to 2.63 Å, where S had 4 Cd at 2.55 Å (of which 2 Cd are now 2.75 to 3.99 Å away), and lies 1.1 Å off the site, and one S atom has moved 1.1 Å towards the defect's site.", "The defect's own relaxation in HSE06 gained 0.03 eV at +3, 0.02 eV at +2, 0.01 eV at +1, 0.01 eV at 0 and 0.00 eV at −1. With self-interaction taken out, the study in r²SCAN traps a hole 0.97 eV from the valence-band top, at a charge of 0. Methods can differ by half an eV or more on such a carrier, even on one structure.", "At a charge of 0 the defect can capture an electron from the conduction-band bottom, which frees 1.28 eV. The atoms then move, by 3.3 amu^½ Å in mass-weighted distance, and give 0.44 eV to phonons, so the emission peaks at 0.84 eV. Of that relaxation, 0.13 eV is the correction for the cell's size, mostly for the ions' polarisation beyond it. The motion and its forces are only those within the cell. By the forces that set off that motion, the phonons' mean energy is 25 meV, and so the Huang–Rhys factor is 18. That makes the band 0.25 eV wide at half its height in the cold, and 0.37 eV at 300 K. The two states' parabolas cross 0.41 eV up, which is the classical barrier to capture without light. Any error in HSE06's gap passes into these energies. Stiff modes rule the phonons' mean energy, so the Huang–Rhys factor is a lower bound. This hybrid's light, as it's calculated here, wasn't checked against measurement.", "The charges +1 and 0 are stable by 0.11 eV at most, which is within this method's error, so they may not all be stable."], "on DD-RSH-CAM": ["Our DFT code then relaxed the perfect cell and seven of the defect's structures in DD-RSH-CAM, on the same lattice. The perfect cell's atoms hardly moved. The valence-band top is the perfect cell's highest level, moved by DD-RSH-CAM's step from its k-point to the true top, and the gap of 2.7 eV is DD-RSH-CAM's by our DFT code. DD-RSH-CAM's share of exact exchange falls from 100% at short range to 18% at long range, which is the inverse of the crystal's electronic permittivity, and is half way between at 0.4 Å.", "At each structure's end our DFT code searched for a lower electronic state, with the net spin free. The atoms were held in that search, so it can miss a state that is lower only once they have moved. For the states that count it found none more than 0.03 eV lower.", "With r²SCAN, VASP also relaxed the states that are stable or nearly so in a larger supercell, of 128 atoms whose images lie 16.6 Å apart, and corrected them likewise. That changed their energies by −0.08 eV at +3, −0.06 eV at +2, +0.16 eV at +1, +0.07 eV at 0 and −0.02 eV at −1. DD-RSH-CAM wasn't run in that cell, and its energies at those charges are given the same changes. A still larger cell might move a level by up to as much again, either way. Any other charge takes the change of the nearest one that was repeated without a trapped carrier. Where its own hole is spread and not trapped, that state takes the change of the one without it.", "As the Fermi level rises through the gap, the defect's charge goes from +3 to +2, then +1, then 0, then −1. (+3/+2) lies 0.16 eV above the valence-band top and 2.52 eV below the conduction-band bottom. (+2/+1) lies 0.76 eV above the valence-band top and 1.92 eV below the conduction-band bottom. (+1/0) lies 0.99 eV above the valence-band top and 1.69 eV below the conduction-band bottom. (0/−1) lies 1.22 eV above the valence-band top and 1.46 eV below the conduction-band bottom.", "Counting from the valence-band top, the study from r²SCAN's energies, in HSE06's gap of 2.1 eV, has (+2/+1) at 0.35 eV; (+1/0) unsettled at 0.37 eV; (0/−1) at 0.97 eV. That puts (+2/+1) 1.76 eV and (0/−1) 1.13 eV below HSE06's conduction-band bottom. That study's energy at a charge of 0 isn't plain r²SCAN's, whose self-interaction tends to spread a carrier. The trapped hole's energy is taken from its orbital, as calculated in the same structure without that carrier.", "At a charge of −1, it has 4 Cd at 2.47 Å, where S had 4 Cd at 2.55 Å. At a charge of 0, with one unpaired electron and 55% of the atoms' spin on one P, it has 4 Cd at 2.52 to 2.64 Å, where S had 4 Cd at 2.55 Å. At a charge of +1, it has 1 S at 2.20 Å and 2 Cd at 2.56 Å, where S had 4 Cd at 2.55 Å (of which 2 Cd are now 2.76 Å away), and lies 0.7 Å off the site, and one S atom has moved 1.4 Å towards the defect's site. At a charge of +2, with one unpaired electron and 53% of the atoms' spin on one P, it has 1 S at 2.10 Å and 2 Cd at 2.60 to 2.65 Å, where S had 4 Cd at 2.55 Å (of which 2 Cd are now 2.77 to 3.98 Å away), and lies 1.1 Å off the site, and one S atom has moved 1.1 Å towards the defect's site. At a charge of +3, with two unpaired electrons and 56% of the atoms' spin on one P, it has 1 S at 2.02 Å, where S had 4 Cd at 2.55 Å (of which 4 Cd are now 2.87 to 4.22 Å away), and lies 1.3 Å off the site, and one S atom has moved 1.0 Å towards the defect's site.", "The defect's own relaxation in DD-RSH-CAM gained 0.05 eV at +3, 0.02 eV at +2, 0.02 eV at +1, 0.03 eV at 0 and 0.00 eV at −1. With self-interaction taken out, the study in r²SCAN traps a hole 0.97 eV from the valence-band top, at a charge of 0. Methods can differ by half an eV or more on such a carrier, even on one structure.", "At a charge of 0 the defect can capture an electron from the conduction-band bottom, which frees 1.46 eV. The atoms then move, by 3.4 amu^½ Å in mass-weighted distance, and give 0.50 eV to phonons, so the emission peaks at 0.96 eV. Of that relaxation, 0.14 eV is the correction for the cell's size, mostly for the ions' polarisation beyond it. The motion and its forces are only those within the cell. By the forces that set off that motion, the phonons' mean energy is 24 meV, and so the Huang–Rhys factor is 21. That makes the band 0.26 eV wide at half its height in the cold, and 0.39 eV at 300 K. The two states' parabolas cross 0.46 eV up, which is the classical barrier to capture without light. Any error in DD-RSH-CAM's gap passes into these energies. Stiff modes rule the phonons' mean energy, so the Huang–Rhys factor is a lower bound. This hybrid's light, as it's calculated here, wasn't checked against measurement.", "That near the valence-band top, and at so high a charge, (+3/+2) may not lie in the gap at all, given the error of the correction for the cell's size.", "The charges +1 and 0 are stable by 0.11 eV at most, which is within this method's error, so they may not all be stable.", "The search can miss holes that are trapped on separate anions, and the hybrid was given a further start for them only where its notes say so, on one choice of atoms. So a state with several holes may lie lower than any here, by some tenths of an eV or more, which would move or add levels on the valence band's side."]}, "run_times": ["HSE06 single point, with a search for lower states, in our DFT code, 2 runs (54 atoms): 95 to 143 s each on 8 vCPUs (AMD EPYC, Intel Xeon).", "HSE06 relaxation, with a search for lower states, in our DFT code, 8 runs (54 atoms): 67 to 1,503 s each on 8 vCPUs (AMD EPYC, Intel Xeon).", "HSE06 band edges of the host in our DFT code (2 atoms): 5 s on 16 vCPUs (AMD EPYC).", "DD-RSH-CAM single point, with a search for lower states, in our DFT code, 2 runs (54 atoms): 115 to 201 s each on 8 vCPUs (AMD EPYC).", "DD-RSH-CAM relaxation, with a search for lower states, in our DFT code, 8 runs (54 atoms): 152 to 2,276 s each on 8 vCPUs (AMD EPYC, Intel Xeon).", "DD-RSH-CAM band edges of the host in our DFT code (2 atoms): 7 s on 16 vCPUs (AMD EPYC).", "HSE06 single point of a reference in our DFT code, 2 runs (4 to 32 atoms): 9 to 44 s each on 8 vCPUs (AMD EPYC).", "r²SCAN single point, with a search for lower states, in our DFT code, 5 runs (54 atoms): 38 to 97 s each on 8 vCPUs (AMD EPYC, Intel Xeon).", "r²SCAN single point of a reference in our DFT code, 2 runs (4 to 32 atoms): 3 to 6 s each on 8 vCPUs (AMD EPYC).", "G₀W₀ of the host in our DFT code (2 atoms): 7 s on 16 vCPUs (AMD EPYC).", "G₀W₀ of a doped supercell in our DFT code (54 atoms): 439 s on 16 vCPUs (Intel Xeon)."]}